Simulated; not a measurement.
{"guest": "W", "face": "RuAl(100)", "about": "W in place of Ru, from the face inwards. That bears on whether it gathers at the face of a growing film of RuAl, or is buried in it. The face was cut from the crystal with a = 2.99 Å, with Al outermost.", "method": "Plane-wave PAW DFT in VASP 6.6.1, with its usual datasets at 450 eV. rev-vdW-DF2 made the structures, from the proposals of the learned potential PET-MAD. RPBE, BEEF-vdW and r²SCAN+rVV10 are single points on those, with all lengths scaled to each one's own lattice. The face is an ideal one, in a small cell with no other defect, and energies are electronic unless they say otherwise. The slab is Al40Ru32, 11.8 Å thick with its lowest 24 atoms held, in a cell of 0.72 nm² by 25.5 Å. Its k-mesh is 3×3 for structures and 4×4 shifted for energies, which are extrapolated from a Gaussian smearing of 0.2 eV, and have a dipole correction. The slab's runs have no spin, and each state was tested for a magnet from one start in rev-vdW-DF2. Against rev-vdW-DF2's, lengths are +1.0% in RPBE, +0.6% in BEEF-vdW, -0.4% in r²SCAN+rVV10. The guest is counted from solid W, and the atom that it replaces from solid Ru, which needn't be in equilibrium with this compound.", "search": "One Ru atom was replaced in each of 2 of its planes. At each site, PET-MAD relaxed 32 starts up to 1.5 Å off the site, and DFT the lowest one or two that stayed within 2.4 Å of it and left the other atoms on theirs. Any structure in which whole planes of the film had slid was set aside, even if lower, since these values are for the unfaulted film. The guest may be lower between the atoms, on top of the face, or where a neighbour has filled the site, none of which is sought here, and nor is any barrier.", "known_errors": ["Our check against measurements, mostly quoted ones, had only lone atoms in pure metals, with no halogen and only two on a lattice site. It added the interstitials' zero-point energies. For the deepest H's energy against the enthalpy of solution in the bulk, in 14 cases (H), rev-vdW-DF2 was off by a mean 0.11 eV (24% of their mean size), and by 21% in the changes between them, which met our mark. The first figure is 42% in RPBE, 52% in BEEF-vdW and 23% in r²SCAN+rVV10. For the face's state against the deepest, beside the enthalpy of segregation, in 15 cases (C, S, Si and H), rev-vdW-DF2 was off by a mean 0.29 eV (23% of their mean size), and by 56% in the changes between them, which missed our mark. The first figure is 25% in RPBE, 25% in BEEF-vdW and 30% in r²SCAN+rVV10. Those on a lattice site were off by 0.70 eV (50%) and 0.75 eV (79%), against measurements that we had marked beforehand as weak.", "In random samples, the differences between a case's states and tops moved by a mean 0.01 eV (1% of their mean size) and at most 0.10 eV, in 174 cases, with two more k-points each way in rev-vdW-DF2. Lone atoms' formation energies then moved by a mean 0.01 eV (1% of their mean size) and at most 0.14 eV, in 171 cases. The Bader charges' grid wasn't tested.", "Our DFT code, a second code with its own datasets, differed on the energies between states and tops by a mean 0.02 eV (1% of their mean size) and at most 0.14 eV, in 122 cases, and in r²SCAN+rVV10 by a mean 0.02 eV (1% of their mean size) and at most 0.15 eV, in 122 cases. It didn't repeat the formation energies.", "On lattice sites, a larger slab moved those differences in rev-vdW-DF2 by a mean 0.11 eV (13% of their mean size) and at most 0.53 eV, in 18 cases, and the formation energies by a mean 0.09 eV (5% of their mean size) and at most 0.59 eV, in 20 cases.", "Between the atoms, a larger slab moved those differences in rev-vdW-DF2 by a mean 0.08 eV (4% of their mean size) and at most 0.37 eV, in 9 cases, and the formation energies by a mean 0.05 eV (4% of their mean size) and at most 0.20 eV, in 9 cases.", "With three times the starts, on the same potential, 1 of 119 states and 1 of 15 tops were new or over 0.05 eV lower."], "sites": [{"site_under_the_outermost_atoms_Å": 1.3, "the_guest_lies": "in the site", "formation_energy_eV": {"rev-vdW-DF2": 2.17, "RPBE": 2.16, "BEEF-vdW": 2.26, "r²SCAN+rVV10": 2.39, "range": "0.23 eV, 10% of their mean size", "signs": "agree"}, "energy_over_that_at_4.3_Å_eV": {"rev-vdW-DF2": 0.89, "RPBE": 0.9, "BEEF-vdW": 0.92, "r²SCAN+rVV10": 1.07, "range": "0.18 eV, 19% of their mean size", "signs": "agree"}, "in_rev-vdW-DF2": {"move_off_the_site_Å": 0.29, "height_over_the_clean_face's_outermost_atoms_Å": -1.54, "nearest_neighbours_Å": {"Ru": [2.46, 2.94, 2.94, 2.94, 2.95], "Al": [2.65, 2.65, 2.65, 2.65, 2.69, 2.69, 2.69, 2.69]}, "bader_charge_e": -0.86, "largest_move_of_a_film_atom_Å": 0.29, "it_and_its_neighbours_Å": "W 0.00 0.00 -1.54; Ru 0.00 0.00 -4.01; Al 2.32 0.00 -2.84; Al 0.00 2.32 -2.84; Al 0.00 -2.32 -2.84; Al -2.32 0.00 -2.84; Al 0.00 -2.12 0.11; Al 2.12 0.00 0.11; Al 0.00 2.12 0.11; Al -2.12 0.00 0.11; Ru 2.07 2.07 -1.21; Ru 2.07 -2.07 -1.21; Ru -2.07 2.07 -1.21; Ru -2.07 -2.07 -1.21"}}, {"site_under_the_outermost_atoms_Å": 4.3, "the_guest_lies": "in the site", "formation_energy_eV": {"rev-vdW-DF2": 1.28, "RPBE": 1.26, "BEEF-vdW": 1.34, "r²SCAN+rVV10": 1.32, "range": "0.08 eV, 6% of their mean size", "signs": "agree"}, "in_rev-vdW-DF2": {"move_off_the_site_Å": 0.15, "height_over_the_clean_face's_outermost_atoms_Å": -4.45, "nearest_neighbours_Å": {"Ru": [2.55, 2.87, 2.87, 2.89, 2.89], "Al": [2.68, 2.68, 2.68, 2.69, 2.78, 2.79, 2.79, 2.79]}, "bader_charge_e": -0.39, "largest_move_of_a_film_atom_Å": 0.27, "it_and_its_neighbours_Å": "W 0.00 0.00 -4.45; Ru 0.00 -0.01 -7.01; Al 0.00 2.29 -5.85; Al 2.29 -0.01 -5.85; Al -2.29 -0.01 -5.85; Al 0.00 -2.30 -5.84; Al 0.00 2.18 -2.72; Al 2.18 -0.01 -2.72; Al -2.18 -0.01 -2.73; Al 0.00 -2.19 -2.73; Ru 2.03 2.02 -4.28; Ru -2.03 2.02 -4.28; Ru 2.03 -2.04 -4.28; Ru -2.04 -2.04 -4.28"}}], "run_times": ["rev-vdW-DF2 single points on a crystal at several volumes in VASP, 3 runs (1 to 2 atoms): 370 to 403 s each on 16 vCPUs (AMD EPYC).", "RPBE single points on a crystal at several volumes in VASP, 3 runs (1 to 2 atoms): 21 to 45 s each on 16 vCPUs (AMD EPYC).", "BEEF-vdW single points on a crystal at several volumes in VASP, 3 runs (1 to 2 atoms): 228 to 384 s each on 16 vCPUs (AMD EPYC, Intel Xeon).", "r²SCAN+rVV10 single points on a crystal at several volumes in VASP, 3 runs (1 to 2 atoms): 94 to 132 s each on 16 vCPUs (AMD EPYC).", "a search with the learned potential PET-MAD, 3 runs (72 atoms): 42 to 76 s each on 16 vCPUs (AMD EPYC).", "rev-vdW-DF2 relaxation of a slab in VASP, with the learned potential PET-MAD choosing the steps, 4 runs (72 atoms): 765 to 1,344 s each on 16 vCPUs (AMD EPYC, Intel Xeon).", "rev-vdW-DF2 single point on a slab in VASP, with Bader's charges by critic2, 3 runs (72 atoms): 612 to 734 s each on 16 vCPUs (AMD EPYC).", "RPBE, BEEF-vdW and r²SCAN+rVV10 single points on a slab in VASP, 3 runs (72 atoms): 2,120 to 3,095 s each on 16 vCPUs (AMD EPYC, Intel Xeon).", "rev-vdW-DF2 test for spin in VASP, 3 runs (72 atoms): 2,045 to 2,141 s each on 16 vCPUs (AMD EPYC)."]}